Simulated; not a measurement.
{"formula": "AgBS2", "space_group": "R3c", "property": "point defect", "of": {"defect": "interstitial S"}, "method": {"name": "HSE06 supercell at one k-point, with the atoms held where r²SCAN left them after a search in PBEsol, and corrected for its size", "program": "VASP 6.6.1, with our DFT code for the band gap and the permittivities, and pydefect 0.10.1 for the correction"}, "notes": ["Charges from 0 to −2 were calculated, in a supercell of 48 atoms whose images lie 10.2 Å apart. There, at one mean-value k-point, away from Γ, VASP relaxed nine defect structures with PBEsol, and then, with r²SCAN, the best at each charge that the defect held. A relaxation stops, often at its first step in the second functional, once it is predicted to gain under 4 meV more in the first or 8 meV in the second, and that gain is counted. One that runs out of steps may have up to 50 meV left. The size correction (after Kumagai and Oba) uses a static permittivity of 5.0 to 7.4 by axis.", "Only its likeliest places were calculated, so a lower one may have been missed. Only the nearest neighbours are listed, so longer bonds may be left out.", "The remaining notes are on the crystal's structure and ground state.", "r²SCAN puts Cu's and Ag's filled d levels too high, so such a compound's gap is typically 0.6 to 1.1 eV too narrow, and can close."], "caution": "Some of these results are doubtful; see the notes after them.", "values": {"host_band_gap_eV": 3.04, "stable_charges": null, "transition_levels": [{"charges": "0/-2", "above_valence_band_eV": null, "below_conduction_band_eV": null}]}, "structure": {"cell": {"a": 15.517, "c": 7.322}, "sites": [["Ag", "18b", 0.0131, 0.4686, 0], ["B", "18b", 0.021, 0.1208, 0.6265], ["S", "18b", 0.0429, 0.2461, 0.6417], ["S", "18b", 0.131, 0.0229, 0.1217]], "relaxed_in": "r²SCAN", "starting_structure": "a guess, made by putting other elements into another crystal's structure, and relaxing or resizing it with learned potentials"}, "ground_state": {"method": "r²SCAN", "program": "our DFT code", "energy_above_hull_meV_per_atom": 0, "magnetic_order": "none"}, "notes_on_the_results": {"notes": ["VASP then ran HSE06 on two of the defect's structures and on the perfect cell, with the atoms held. Those are the states that were stable in r²SCAN or might become so, and the hybrid hasn't tested any other charge. The valence-band top is the perfect cell's highest level, moved by r²SCAN's step from its k-point to the true top, and the gap of 3.0 eV is HSE06's by our DFT code.", "As the Fermi level rises through the gap, the defect's charge seems to go from 0 to −2. (0/−2) isn't settled: at a charge of −1, no state was found that holds its hole, but with a calculated band mass of 20 free-electron masses that would be bound too tightly for a hydrogen-like model. Whatever that state's energy, the charges 0 and −2 cross 1.34 eV above the valence-band top and 1.70 eV below the conduction-band bottom. The charge of 0 may not be stable at all, since the state at a charge of −1 may lie lower. No positive state was found to be stable in the gap.", "Counting from the valence-band top, the study from r²SCAN's energies, in the same gap, has (0/−2) unsettled at 1.46 eV.", "At a charge of −2, it has 3 B at 1.94 to 2.01 Å, and one S atom has moved 1.2 Å away from it. At a charge of 0, it has 1 S at 2.06 Å and 2 Ag at 2.43 Å, and one Ag atom has moved 1.4 Å off its site.", "At a charge of 0 at least one starting structure didn't settle, or rearranged the whole cell, and is left out. No run was made at a positive charge, since the search stops where PBEsol shows no level of the defect's own for more holes, so such a state isn't ruled out.", "HSE06 often makes so wide a gap too narrow, by a few tenths of an eV or, in the widest, by over 2 eV, so levels may lie further from one edge or both than is given, and one just inside the true gap may be missed.", "The remaining notes are on the crystal's structure and ground state.", "Only estimates put some other structures of this formula higher, so one may still be lower. They rest partly on stored DFT results in our DFT code's r²SCAN+rVV10, shifted by a fit to the scale of our DFT code's r²SCAN, and partly on a structure that a learned potential relaxed, and DFT didn't."], "on_the_method": {"known_error": "This sort of defect wasn't checked systematically, but donors' levels deeper than 0.1 eV were 0.3 eV from measured ones on average, and anion vacancies' 0.5 eV."}}, "run_times": {"this_property": ["Our DFT code, r²SCAN single point (24 atoms, 28 k-points): 29 s on 4 vCPUs (Intel Xeon).", "Our DFT code, HSE06 single point with band energies (24 atoms, 28 k-points, bands at 2 k-points): 3.8 min on 16 vCPUs (AMD EPYC).", "Our DFT code, r²SCAN single point with band energies (24 atoms, 54 k-points, bands at 4 k-points): 52 s on 4 vCPUs (Intel Xeon).", "Our DFT code, r²SCAN DFPT Γ-point phonons, permittivity and Born charges with their ground state (24 atoms, 32 k-points, further k-points of its own for the field's response): 95 s on 16 vCPUs (AMD EPYC).", "pydefect, finite-size charge corrections, 6 runs: 2 to 3 s each on 4 vCPUs, summing to 14 s.", "Its runs, timed or not, include those on the perfect crystal, and the semilocal search for the defect's structures."]}}